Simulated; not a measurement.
{"formula": "Nd2W2O7(TeO3)2", "space_group": "P-1", "property": "band gap", "method": {"name": "HSE06, without phonons or spin–orbit coupling, but for the values that name the coupling", "program": "our DFT code"}, "notes": ["HSE06's band edges were sought on its k-mesh, at points where the ground state's bands lie at or near their edges, and where its own levels pointed to a narrower gap. So a place that symmetry doesn't fix is usually taken from those bands, and is only rough.", "Real 4f levels can lie within the gap, and absorb light below it.", "Coordinates of k are in the reciprocal axes of the conventional cell.", "The remaining notes are on the crystal's structure and ground state.", "Nd is calculated as trivalent, with its 4f electrons held in the core, so their moment and levels are left out. Its PAW file is pslibrary's, regenerated with an added f projector that was set by agreement with VASP.", "The ground state's values with spin–orbit coupling are our DFT code's without it, plus the changes that VASP finds in r²SCAN, since our DFT code can't add it with our PAW files that hold 4f electrons in the core."], "values": {"band_gap_eV": 4.57, "gap_type": "indirect", "valence_top_at": "zone-boundary point k = (0, 0.5, −0.5)", "conduction_bottom_at": "zone-boundary point k = (0.5, 0, 0)", "least_direct_gap_eV": 4.69, "least_direct_gap_at": "near k = (0.1, −0.02, 0.38)", "band_gap_with_spin_orbit_eV": 4.51, "least_direct_gap_with_spin_orbit_eV": 4.63}, "structure": {"cell": {"a": 6.668, "b": 6.927, "c": 11.63, "alpha": 90.19, "beta": 98.15, "gamma": 93.41}, "sites": [["Nd", "2i", 0.1344, 0.3717, 0.3663], ["Nd", "2i", 0.2718, 0.8685, 0.8824], ["W", "2i", 0.251, 0.8833, 0.1886], ["W", "2i", 0.3859, 0.3726, 0.7016], ["Te", "2i", 0.253, 0.3908, 0.0497], ["Te", "2i", 0.3278, 0.8179, 0.5575], ["O", "2i", 0.0117, 0.1023, 0.8525], ["O", "2i", 0.0767, 0.3218, 0.1558], ["O", "2i", 0.1171, 0.6535, 0.4865], ["O", "2i", 0.1529, 0.4578, 0.7242], ["O", "2i", 0.1776, 0.8543, 0.679], ["O", "2i", 0.2309, 0.6678, 0.0491], ["O", "2i", 0.2948, 0.0474, 0.3091], ["O", "2i", 0.2994, 0.6556, 0.2801], ["O", "2i", 0.319, 0.2515, 0.5656], ["O", "2i", 0.3438, 0.0423, 0.0718], ["O", "2i", 0.4201, 0.1696, 0.8022], ["O", "2i", 0.4883, 0.6111, 0.6223], ["O", "2i", 0.4907, 0.5882, 0.8541]], "relaxed_in": "r²SCAN", "starting_structure": "a measured one from the Crystallography Open Database"}, "ground_state": {"method": "r²SCAN", "program": "our DFT code", "energy_above_hull_meV_per_atom": 0, "band_gap_eV": 3.64, "band_gap_with_spin_orbit_eV": 3.58, "magnetic_order_without_4f_moments": "none"}, "notes_on_the_results": {"notes": ["The gap with spin–orbit coupling is HSE06's, less the 0.06 eV that the coupling takes from the gap in VASP's r²SCAN on this structure. That is only an estimate. The least direct gap with it is estimated in the same way. The coupling can't be added in our DFT code, since our PAW files with 4f electrons in the core are only scalar-relativistic."], "on_the_method": {"known_error": "In our tests on 35 oxides of early transition metals to which it gave over 4 eV, HSE06's gap was always wider than the measured one, mostly an edge of absorption, by 1.0 eV on average."}}, "run_times": {"this_property": ["Our DFT code, HSE06 single point with band energies (38 atoms, 12 k-points, bands at 7 k-points): 11 min on 16 vCPUs (AMD EPYC)."]}}